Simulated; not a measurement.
{"formula": "Mg3Au4Ga4", "space_group": "Immm", "property": "orbital make-up of the electronic states", "method": {"name": "r²SCAN, with Löwdin's projections of the states", "program": "our DFT code", "known_error": "In our tests on 61 crystals, our DFT code and VASP agreed within 0.05 eV on a centre and 1 point on a share nine times in ten, but another choice of orbitals often changes a share by 10 to 60% of itself, and typically moves a centre by 0.1 eV, or by 0.3 for an early metal's d and 0.7 for a metal's p."}, "notes": ["Our DFT code projects the states on free atoms' orbitals, made orthogonal by Löwdin's method, and our own script averages over energy, so counts and shares are approximate.", "A shell's centre is the mean energy of the middle 80% of its filled states, over all its element's atoms, and its marks are the means around their 10% and 90% points. Its count includes its share of the bonds, so a formally empty shell has one too.", "Energies are from the Fermi level, and states are counted down to −12 eV, or −17 for Ga 4s and Ga 4p. A shell may have gaps between its marks, so its centre is a mean and needn't be a level. Weight in a distant band can pull a mark far out, and the centre too.", "Densities of states are of both spins, and are converged to about 5%, except beside narrow peaks and in dips. Those at the Fermi level are averaged over about 0.1 eV, so beside a steep edge they take in its tail.", "These states are calculated without spin–orbit coupling, which would split Au 5d."], "caution": "Some of these results are doubtful; see the notes after them.", "structure": {"cell": {"a": 3.413, "b": 8.176, "c": 14.432}, "sites": [["Mg", "2a", 0, 0, 0], ["Mg", "4j", 0.5, 0, 0.3953], ["Au", "4h", 0, 0.2193, 0.5], ["Au", "4i", 0, 0, 0.2368], ["Ga", "8l", 0, 0.2888, 0.3283]], "relaxed_in": "r²SCAN", "starting_structure": "a calculated one from the Alexandria database"}, "values": {"filled_shells": {"Au 5d": {"electrons_per_atom": 9.6, "centre_eV": -5.46, "lower_mark_eV": -6.6, "upper_mark_eV": -4.3}, "Ga 4s": {"electrons_per_atom": 1.4, "centre_eV": -6.44, "lower_mark_eV": -9.9, "upper_mark_eV": -1.5}, "Ga 4p": {"electrons_per_atom": 2.5, "centre_eV": -3.8, "lower_mark_eV": -8.1, "upper_mark_eV": -0.6}}, "states_at_the_fermi_level_per_eV_per_atom": 0.31, "mean_states_per_eV_per_atom_in_ranges_from_the_fermi_level": {"−1.5 to 0 eV": 0.32, "−0.3 to 0 eV": 0.3, "0 to 0.3 eV": 0.29, "0 to 1.5 eV": 0.26}, "shares_at_the_fermi_level_percent": {"Ga 4p": 41, "Ga 4s": 11, "Au 5d": 8, "the rest": 41}, "states_at_the_fermi_level_per_eV_per_atom_of_its_element": {"Au 5d": 0.065, "Ga 4s": 0.091, "Ga 4p": 0.35}}, "ground_state": {"method": "r²SCAN", "program": "our DFT code", "energy_above_hull_meV_per_atom": 46, "magnetic_order": "none"}, "notes_on_the_results": {"notes": ["Within 1.5 eV of the Fermi level the density of states, per eV and atom and averaged over about 0.1 eV, is highest (0.36) at −1.10 eV. Within 1.5 eV of the Fermi level it is lowest (0.25) at +0.70 eV.", "The rest of the states lies in shells that aren't named, such as most elements' outer s, or in no orbital, as between the atoms. At the Fermi level it is so large that the named shells are a poor description. Most metals' empty p shells aren't projected on, so their neighbours' counts and shares take in part of that weight."]}, "run_times": {"this_property": ["Our DFT code, r²SCAN single point with density of states (11 atoms, 11×11×11 k-mesh, 20×20×20 k-mesh for the density of states): 1.7 min on 16 vCPUs (AMD EPYC)."]}}